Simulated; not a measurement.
{"formula": "Fe2MnGa", "space_group": "F-43m", "property": "orbital make-up of the electronic states", "method": {"name": "r²SCAN, with Löwdin's projections of the states", "program": "our DFT code", "known_error": "In our tests on 61 crystals, our DFT code and VASP agreed within 0.05 eV on a centre and 1 point on a share nine times in ten, but another choice of orbitals often changes a share by 10 to 60% of itself, and typically moves a centre by 0.1 eV, or by 0.3 for an early metal's d and 0.7 for a metal's p."}, "notes": ["Our DFT code projects the states on free atoms' orbitals, made orthogonal by Löwdin's method, and our own script averages over energy, so counts and shares are approximate.", "A shell's centre is the mean energy of the middle 80% of its filled states, over all its element's atoms, and its marks are the means around their 10% and 90% points. Its count includes its share of the bonds, so a formally empty shell has one too.", "Energies are from the Fermi level, and states are counted down to −12 eV, or −17 for Ga 4s and Ga 4p. A shell may have gaps between its marks, so its centre is a mean and needn't be a level. Weight in a distant band can pull a mark far out, and the centre too.", "Densities of states are of both spins, and are converged to about 5%, except beside narrow peaks and in dips. Those at the Fermi level are averaged over about 0.1 eV, so beside a steep edge they take in its tail.", "The rest of the states lies in shells that aren't named, such as most elements' outer s, or in no orbital, as between the atoms. Most metals' empty p shells aren't projected on, so their neighbours' counts and shares take in part of that weight.", "The remaining notes are on the crystal's structure and ground state.", "r²SCAN puts the magnetic metals Cr, Fe and Co too low in energy beside many of their compounds, so one that has been made can seem unstable, most of all where that element is among its competing phases.", "r²SCAN can give a metal moments that are too large, or that the real one lacks, and can choose the wrong order."], "structure": {"cell": {"a": 5.855}, "sites": [["Fe", "4a", 0, 0, 0], ["Fe", "4c", 0.25, 0.25, 0.25], ["Mn", "4b", 0.5, 0.5, 0.5], ["Ga", "4d", 0.75, 0.75, 0.75]], "relaxed_in": "r²SCAN", "starting_structure": "a calculated one from the Alexandria database"}, "values": {"filled_shells": {"Fe 3d": {"electrons_per_atom": 6.8, "centre_eV": -2.28, "lower_mark_eV": -4.3, "upper_mark_eV": -0.7}, "Mn 3d": {"electrons_per_atom": 5.8, "centre_eV": -2.48, "lower_mark_eV": -4.4, "upper_mark_eV": -0.8}, "Ga 4s": {"electrons_per_atom": 1.3, "centre_eV": -7.64, "lower_mark_eV": -9.3, "upper_mark_eV": -3.7}, "Ga 4p": {"electrons_per_atom": 2.9, "centre_eV": -3.67, "lower_mark_eV": -6.1, "upper_mark_eV": -1.2}}, "states_at_the_fermi_level_per_eV_per_atom": 0.37, "mean_states_per_eV_per_atom_in_ranges_from_the_fermi_level": {"−1.5 to 0 eV": 1.17, "−0.3 to 0 eV": 0.51, "0 to 0.3 eV": 0.27, "0 to 1.5 eV": 0.58}, "shares_at_the_fermi_level_percent": {"Fe 3d": 50, "Mn 3d": 21, "Ga 4p": 15, "Ga 4s": 3, "the rest": 12}, "states_at_the_fermi_level_per_eV_per_atom_of_its_element": {"Fe 3d": 0.37, "Mn 3d": 0.31, "Ga 4s": 0.041, "Ga 4p": 0.22}}, "ground_state": {"method": "r²SCAN", "program": "our DFT code", "energy_above_hull_meV_per_atom": 31, "magnetic_order": "ferromagnetic"}, "notes_on_the_results": {"notes": ["Within 1.5 eV of the Fermi level the density of states, per eV and atom and averaged over about 0.1 eV, is highest (1.98) at −1.15 eV. It stays above half of that from −1.53 to −0.68 eV, which reaches beyond those 1.5 eV. Within 1.5 eV of the Fermi level it is lowest (0.25) at +0.20 eV."]}, "run_times": {"this_property": ["Our DFT code, r²SCAN single point with density of states (4 atoms, 11×11×11 k-mesh, 19×19×19 k-mesh for the density of states, spin-polarised): 48 s on 4 vCPUs (AMD EPYC)."]}}